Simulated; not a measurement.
{"formula": "Eu2Mg(BO3)2", "space_group": "C2/m", "property": "refractive index and optical absorption", "method": {"name": "r²SCAN by independent particles, moved to HSE06's gap, without excitons, local fields, phonons or spin–orbit coupling", "program": "dft", "known_error": "We have no test on magnets, and in our tests on 54 other crystals with direct gaps over 1.2 eV, it missed the refractive index measured below the gap by 3% on average."}, "notes": ["The onsets share the error of HSE06's gap. In our tests on three rock-salt chalcogenides of divalent europium, HSE06's gap was 1 to 1.5 eV narrower than the measured one, and we have no test on its other compounds.", "The remaining notes are on the crystal's structure and ground state.", "r²SCAN can make the volume of a compound of divalent Eu 5% too small.", "r²SCAN puts europium's filled 4f states too high, so the real gap may be much wider than r²SCAN's.", "r²SCAN can choose the wrong magnetic order, or give one to a crystal that really has none."], "caution": "Some of these results are doubtful; see the notes after them.", "structure": {"cell": {"a": 9.037, "b": 5.139, "c": 6.088, "beta": 118.91}, "sites": [["Eu", "4i", 0.2082, 0, 0.6798], ["Mg", "2a", 0, 0, 0], ["B", "4i", 0.4368, 0, 0.2342], ["O", "4i", 0.2676, 0, 0.1612], ["O", "8j", 0.0243, 0.2686, 0.2689]], "relaxed_in": "r²SCAN", "starting_structure": "a calculated one, made by putting other elements into a structure from the Materials Project or the Crystallography Open Database and relaxing it with the learned potential PET-OMat"}, "values": {"refractive_index_at_long_wavelengths": 1.88, "electronic_permittivity": 3.52, "refractive_index_at_589_nm": 1.95, "refractive_index_at_589_nm_by_polarisation": {"along c": 1.89, "along b": 1.92, "perpendicular to the bc plane": 2.02}, "birefringence_at_long_wavelengths": 0.109, "birefringence_at_589_nm": 0.136, "abbe_number": null, "onset_of_direct_absorption_at_1_per_μm_eV": 2.81, "onset_above_band_gap_eV": 0.17, "onset_of_direct_absorption_at_10_per_μm_eV": 3.42, "direct_absorption_at_589_nm_per_μm": 0, "efficiency_of_an_ideal_solar_cell_0.5_μm_thick_by_direct_absorption_percent": 7.3}, "ground_state": {"method": "r²SCAN", "program": "dft", "energy_above_hull_meV_per_atom": 0, "magnetic_order": "ferromagnetic"}, "notes_on_the_results": {"notes": ["Every transition is moved up by 2.06 eV, which makes the least direct gap 2.66 eV, as in HSE06. That is also its band gap, to within 0.02 eV.", "The transition across r²SCAN's least direct gap, at Γ, is weak: its Kane energy 2|p|²/m is 0.02 eV, as a mean over polarisations. That is summed over the 2 transitions within about 0.03 eV of the lowest. No transition at that point up to 3.0 eV higher has a mean Kane energy of 1 eV.", "Some polarisation reaches 1 per μm at 2.72 eV, and at 2.95 eV all of them do, a spread of 0.24 eV. The first polarisation lies along b and the last at 39° from c, 90° apart.", "Up to 10 eV, the mean ε₂, smoothed by 0.1 eV, has peaks of 1.7 at 3.6 eV, 1.4 at 4.5 eV and 1.1 at 5.2 eV.", "The mean index rises by 0.0846 from 656 to 486 nm, for an Abbe number of 11.2, which doesn't count, since the crystal absorbs at or near those wavelengths.", "Sunlight (AM1.5G) offers 4.5 mA/cm² above the band gap of 2.65 eV, of which a film 500 nm thick on a mirror, with no reflection at its front, absorbs 3.4. With only the radiative loss of a perfect absorber with that gap, a film's efficiency would be 7.3%. That is as uncertain as the absorption near the edge.", "The shift exceeds the gap that it corrects, so the strength of the absorption near the edge is uncertain. Where that absorption is strong, the index is uncertain too, even at long wavelengths. In a magnet one shift for all transitions is crude, and those within an ion's own shell, which colour many such crystals, are missing. Local fields, which are strong in a molecule or a molecular ion, would lower the index most along its bonds, and can halve the birefringence. r²SCAN misplaces the f levels of Eu, so the transitions from or to them are unreliable.", "The remaining notes are on the crystal's structure and ground state.", "Learned potentials relaxed some other structures of this formula and put them higher, and DFT didn't calculate them, so one may still be lower.", "Going by its formulas, the lowest mixture of competing phases holds more trivalent Eu than the crystal does. r²SCAN binds that ion too weakly, and so puts the crystal too low against that mixture."]}, "run_times": {"this_property": ["HSE06 single point with band energies (11 atoms, 60 k-points, bands at 4 k-points, spin-polarised): 13 s on 16 vCPUs (AMD EPYC).", "r²SCAN single point with independent-particle optics (11 atoms, 360 k-points, 104 bands, k·p interpolation between the k-points, spin-polarised): 25 s on 16 vCPUs (AMD EPYC).", "r²SCAN single point with independent-particle optics (11 atoms, 360 k-points, 1 k-point for the optics, 39 empty bands, spin-polarised): 20 s on 16 vCPUs (AMD EPYC).", "Together these used 15 vCPU-minutes."]}}